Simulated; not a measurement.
{"formula": "Nb2VRh", "space_group": "Ama2", "property": "orbital make-up of the electronic states", "method": {"name": "r²SCAN, with Löwdin's projections of the states", "program": "our DFT code", "known_error": "In our tests on 61 crystals, our DFT code and VASP agreed within 0.05 eV on a centre and 1 point on a share nine times in ten, but another choice of orbitals often changes a share by 10 to 60% of itself, and typically moves a centre by 0.1 eV, or by 0.3 for an early metal's d and 0.7 for a metal's p."}, "notes": ["Our DFT code projects the states on free atoms' orbitals, made orthogonal by Löwdin's method, and our own script averages over energy, so counts and shares are approximate.", "A shell's centre is the mean energy of the middle 80% of its filled states, over all its element's atoms, and its marks are the means around their 10% and 90% points. Its count includes its share of the bonds, so a formally empty shell has one too.", "Energies are from the Fermi level, and states are counted down to −12 eV, or −17 for Nb 4d and V 3d. A shell may have gaps between its marks, so its centre is a mean and needn't be a level. Weight in a distant band can pull a mark far out, and the centre too.", "Densities of states are of both spins, and are converged to about 5%, except beside narrow peaks and in dips. Those at the Fermi level are averaged over about 0.1 eV, so beside a steep edge they take in its tail.", "The rest of the states lies in shells that aren't named, such as most elements' outer s, or in no orbital, as between the atoms. Most metals' empty p shells aren't projected on, so their neighbours' counts and shares take in part of that weight."], "structure": {"cell": {"a": 5.065, "b": 7.095, "c": 7.073}, "sites": [["Nb", "4a", 0, 0, 0], ["Nb", "4b", 0.25, 0.1244, 0.3828], ["V", "4b", 0.25, 0.3759, 0.1313], ["Rh", "4b", 0.25, 0.248, 0.7541]], "relaxed_in": "r²SCAN", "starting_structure": "a calculated one from the Open Quantum Materials Database"}, "values": {"filled_shells": {"Nb 4d": {"electrons_per_atom": 4.3, "centre_eV": -2.37, "lower_mark_eV": -4.5, "upper_mark_eV": -0.7}, "V 3d": {"electrons_per_atom": 3.8, "centre_eV": -1.67, "lower_mark_eV": -3.9, "upper_mark_eV": -0.4}, "Rh 4d": {"electrons_per_atom": 8.1, "centre_eV": -3.4, "lower_mark_eV": -4.5, "upper_mark_eV": -1.5}}, "states_at_the_fermi_level_per_eV_per_atom": 0.59, "mean_states_per_eV_per_atom_in_ranges_from_the_fermi_level": {"−1.5 to 0 eV": 1.04, "−0.3 to 0 eV": 0.6, "0 to 0.3 eV": 1.07, "0 to 1.5 eV": 1.03}, "shares_at_the_fermi_level_percent": {"Nb 4d": 40, "V 3d": 37, "Rh 4d": 15, "the rest": 8}, "states_at_the_fermi_level_per_eV_per_atom_of_its_element": {"Nb 4d": 0.47, "V 3d": 0.87, "Rh 4d": 0.35}}, "ground_state": {"method": "r²SCAN", "program": "our DFT code", "energy_above_hull_meV_per_atom": 44, "magnetic_order": "none"}, "notes_on_the_results": {"notes": ["Within 1.5 eV of the Fermi level the density of states, per eV and atom and averaged over about 0.1 eV, is highest (1.61) at +0.35 eV. It stays above half of that from +0.08 to +1.13 eV. Within 1.5 eV of the Fermi level it is lowest (0.55) at −0.10 eV."]}, "run_times": {"this_property": ["Our DFT code, r²SCAN single point with density of states (8 atoms, 7×7×7 k-mesh, 13×13×13 k-mesh for the density of states): 29 s on 16 vCPUs (AMD EPYC)."]}}